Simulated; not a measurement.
{"material": "rutile TiO₂ with 2 La for Ti and 1 O vacancy in 12 formula units, in the lowest arrangement found, stress-free", "wanted": "its energy against competing phases", "series": ["rutile TiO₂ with 2 M for Ti and 1 O vacancy in 12 formula units, in the lowest arrangement found, stress-free: M changes", "rutile TiO₂ with n times 2 La for Ti and 1 O vacancy, in the lowest arrangement found, stress-free: the share changes"], "method": "Plane-wave PAW DFT in VASP 6.6.1 (a patched build, r10 and r13), at 0 K and without spin, in a neutral periodic cell, Ti₁₀La₂O₂₃. It has a cutoff of 600 eV, mostly the GW potentials, a correction for Pulay stress, and 8 k-points, moved a quarter of a step off Γ. The learned potential PET-MAD relaxed all 38 distinct arrangements of the added and missing atoms. It then searched for distortions from 212 shaken starts, and PBEsol relaxed its lowest 3 minima and went on from the lowest. The arrangements had two searches, of which the second and longer favoured symmetric ones, and replaced the first only if PBEsol put it 3 meV per formula unit lower. Each functional relaxed the atoms and the lattice itself, and went on downhill wherever a vibration at Γ was unstable, alone or with a strain, whose stiffness was taken from the learned potential. So only distortions with this cell's period were tried. Each other phase has its own search and relaxations, in a cell and on a k-mesh of its own. The α-PbO₂-type cell had no test of its vibrations in DFT. Since the functionals then had different forms of the anatase cell, PBEsol relaxed another functional's form too. That gave no minimum of this phase over 0.5 meV per formula unit below the one that each functional already had, which may be such a form itself. HSE06's energies are for the r²SCAN+rVV10 structures, as PBEsol's on a fine k-mesh plus the hybrid's change from it on a coarse one.", "definitions": "A formula unit is that of the undoped host, TiO₂, with its share of any added or missing atoms. Energies have no zero-point or thermal part, and no surfaces. A cell's framework is the bonds of the cations on Ti's sites, up to 1.3 times each one's mean length. The cell counts as its phase while it keeps most of the ideal framework's bonds, gains few others, and keeps roughly its shape, so it may be tilted, distorted, or rebuilt around a dopant. Coordinations are Hoppe's effective ones.", "known_errors": ["Against measurements, where the first method is judged by marks that were set beforehand.", "The enthalpy from undoped rutile to anatase, brookite and α-PbO₂-type TiO₂, in r²SCAN+rVV10, PBEsol, the LDA and HSE06: 3 changes are off by 169%, 287%, 240% and 305% of their mean size (mark 50%); the sign is right in 0, 0, 0 and 0 of 3 (mark 100%). That misses.", "Every method here puts undoped anatase, brookite and α-PbO₂-type TiO₂ below rutile, though all three are measured to lie above it.", "In four cases, finer k-meshes moved these energies by up to 1.5 meV per formula unit (6% of that difference), and HSE06's by up to 4 meV (1% of that one).", "A doped cell is one arrangement, and not an average over them. So the arrangement, and the cell's shape, can decide the sign of a change, and of a trend with the share.", "The learned potential slightly favours polar forms. Of the first 135 cells that were searched again from another seed, two ended lower, by 1 and 4 meV per formula unit. "], "doubts": ["Some of these results are doubtful; see the notes after them."], "the anatase phase's energy over the rutile one's, in meV per formula unit": {"r²SCAN+rVV10": -51.6, "PBEsol": -82.7, "LDA": -61.1, "HSE06": -112.4, "methods_agree_on_the_sign": "yes"}, "the α-PbO₂-type phase's energy over the rutile one's, in meV per formula unit": {"r²SCAN+rVV10": -92.4, "PBEsol": -69.6, "LDA": -97.7, "HSE06": -49.0, "methods_agree_on_the_sign": "yes"}, "changes": {"from": "rutile TiO₂, stress-free", "the anatase phase's energy over the rutile one's, in meV per formula unit": {"r²SCAN+rVV10": -47.3, "PBEsol": -19.9, "LDA": -26.5, "HSE06": -21.1, "methods_agree_on_the_sign": "yes"}, "the α-PbO₂-type phase's energy over the rutile one's, in meV per formula unit": {"r²SCAN+rVV10": -65.8, "PBEsol": -47.2, "LDA": -69.2, "HSE06": -42.8, "methods_agree_on_the_sign": "yes"}}, "each_phase_in_r²SCAN+rVV10": {"rutile": {"space_group": "P1", "a_b_c_A": [4.707, 4.503, 3.222], "volume_per_formula_unit_A3": 33.95, "mean_bond_A_and_coordination": {"Ti": [1.912, 5.0], "La": [2.461, 6.7]}, "framework's_bonds": {"ideal": 69, "lost": 3, "new": 6}, "largest_shift_from_an_ideal_site_A": 1.04, "HSE06_gap_eV": 3.96}, "anatase": {"space_group": "P1", "a_b_c_A": [3.665, 3.539, 11.26], "volume_per_formula_unit_A3": 36.17, "mean_bond_A_and_coordination": {"La": [2.44, 6.2], "Ti": [1.909, 5.1]}, "framework's_bonds": {"ideal": 69, "lost": 3, "new": 4}, "largest_shift_from_an_ideal_site_A": 1.41, "HSE06_gap_eV": 4.58}, "α-PbO₂-type": {"space_group": "P-1", "a_b_c_A": [4.856, 5.414, 4.907], "volume_per_formula_unit_A3": 32.16, "mean_bond_A_and_coordination": {"Ti": [1.924, 5.1], "La": [2.478, 7.5]}, "framework's_bonds": {"ideal": 69, "lost": 2, "new": 7}, "largest_shift_from_an_ideal_site_A": 1.25, "HSE06_gap_eV": 4.04}}, "notes_on_the_results": {"doubts": ["From some starts the learned potential relaxed the rutile cell into another structure, which it put about 52 meV per formula unit lower, so that cell is probably only metastable.", "The rutile cell is partly rebuilt, since its framework has 6 bonds that the ideal phase lacks.", "The anatase cell ends in another form in PBEsol than in r²SCAN+rVV10 and the LDA, so their values are for different structures, in which some distances differ by about 0.6 Å or more, even at one volume.", "From some starts the learned potential relaxed the anatase cell into another structure, which it put about 48 meV per formula unit lower, so that cell is probably only metastable.", "The anatase cell is partly rebuilt, since in r²SCAN+rVV10 and the LDA its framework has 4 bonds that the ideal phase lacks.", "The anatase cell is partly rebuilt, since in PBEsol its framework has 3 bonds that the ideal phase lacks.", "From some starts the learned potential relaxed the α-PbO₂-type cell into another structure, which it put about 34 meV per formula unit lower, so that cell is probably only metastable.", "The α-PbO₂-type cell is partly rebuilt, since its framework has 7 bonds that the ideal phase lacks."]}, "run_times": ["a search with the learned potential PET-MAD, 3 runs (35 atoms): 358 to 430 s each on 16 vCPUs (AMD EPYC, Intel Xeon).", "a search with the learned potential PET-MAD, 3 runs (35 atoms): 355 to 554 s each on 32 vCPUs (AMD EPYC).", "PBEsol relaxation in VASP, 16 runs (35 atoms): 342 to 1,239 s each on 32 vCPUs (AMD EPYC, Intel Xeon).", "PBEsol forces on displaced atoms in VASP, 26 runs (35 atoms): 1,263 to 6,153 s each on 32 vCPUs (AMD EPYC, Intel Xeon).", "r²SCAN+rVV10 relaxation in VASP, 7 runs (35 atoms): 700 to 3,026 s each on 32 vCPUs (AMD EPYC, Intel Xeon).", "PBEsol permittivity and Born charges by perturbation theory in VASP, 3 runs (35 atoms): 1,149 to 2,826 s each on 32 vCPUs (AMD EPYC, Intel Xeon).", "r²SCAN+rVV10 forces on displaced atoms in VASP, 24 runs (35 atoms): 856 to 2,013 s each on 32 vCPUs (AMD EPYC, Intel Xeon).", "LDA relaxation in VASP, 4 runs (35 atoms): 378 to 1,251 s each on 32 vCPUs (AMD EPYC, Intel Xeon).", "LDA forces on displaced atoms in VASP, 13 runs (35 atoms): 235 to 2,365 s each on 32 vCPUs (AMD EPYC, Intel Xeon).", "r²SCAN+rVV10 relaxation under constant forces in VASP, 2 runs (35 atoms): 1,080 to 1,102 s each on 32 vCPUs (AMD EPYC, Intel Xeon).", "r²SCAN+rVV10 levels on a fine mesh in VASP (35 atoms): 545 s on 32 vCPUs (Intel Xeon).", "PBEsol relaxation under constant forces in VASP, 2 runs (35 atoms): 292 to 305 s each on 32 vCPUs (Intel Xeon).", "PBEsol levels on a fine mesh in VASP, 4 runs (35 atoms): 384 to 549 s each on 32 vCPUs (AMD EPYC).", "LDA permittivity and Born charges by perturbation theory in VASP (35 atoms): 1,441 s on 32 vCPUs (AMD EPYC).", "LDA relaxation under constant forces in VASP, 2 runs (35 atoms): 383 to 392 s each on 32 vCPUs (AMD EPYC, Intel Xeon).", "LDA levels on a fine mesh in VASP (35 atoms): 404 s on 32 vCPUs (AMD EPYC).", "HSE06 single point in VASP, 3 runs (35 atoms): 645 to 1,545 s each on 32 vCPUs (AMD EPYC, Intel Xeon).", "dielectric-dependent hybrid single point in VASP (35 atoms): 1,439 s on 32 vCPUs (AMD EPYC).", "a relaxation with the learned potential PET-MAD, 3 runs (35 atoms): 45 to 71 s each on 8 vCPUs (AMD EPYC, Intel Xeon)."]}